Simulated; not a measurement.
{"material": "amorphous Si₆₄N₁₆H₁₅O₅ at 2.135 g/cm³", "family": "covalent amorphous films", "design": {"base": "Si", "second": "N", "second_percent": 16, "third": "O", "third_percent": 5, "fourth": "H", "fourth_percent": 15, "packing": 88}, "nominal_atomic_percent": {"H": 15.0, "N": 16.0, "O": 5.0, "Si": 64.0}, "method": "One cell of this glass, which learned potentials quenched from the melt and DFT then relaxed. One cell's values scatter about the glass's. Springs hindered gas molecules from forming while it was hot, and O from bonding to C or H. The density is an input. So fast a quench leaves far more dangling bonds than a real film has, and the composition may really crystallise or unmix. VASP then calculated the cells in r²SCAN+rVV10 at one k-point, without spin. A cell counts as relaxed if no force is over 0.15 eV/Å. A learned potential proposes how the ions follow a strain or a field, and directions in which it slides are pinned. That can leave one cell's modulus a fifth too high. The moduli are Voigt's averages, an upper bound. Neighbours are counted within 0.4 Å of the sum of their covalent radii but not across four-membered rings, and their means are over the atoms other than hydrogen. The mean bond length averages each kind of bond's median, and leaves out bonds to hydrogen. The formation energy is from the elements' crystals and molecules, whose runs had their own cutoff and k-meshes, with no correction. The electrons' responses are plain r²SCAN's. The spectrum is of independent electrons on a finer mesh, with the empty bands raised by HSE06's shift. The index is at 633 nm, from ε∞ in a finite field, with that spectrum's dispersion. A defect's absorption can pull a cell's index below √ε∞.", "check_against_measurements": {"summary": "Against measurements on deposited films, at their measured densities, this method's mean error, and its root-mean-square error in a change, were: Young's modulus 15% high and 31% (9 cases, and 4 with no value); index 31% high and 76% (10 cases, and 7 with no value); dielectric constant κ 4% low and 23% (13 cases, and 1 with no value). Over amorphous materials of all sorts, they were 1% high and 2% for 50 bond lengths, and 1% high and 13% for 53 coordination numbers. The index did no better than predicting no change. No formation energy or thermal conductivity was compared.", "properties": {"Young's modulus": {"bar": "missed, with an error in a change of 31%, against a bar of 22% and 143% for predicting no change", "least_change_taken_as_resolved": "37%"}, "dielectric constant κ": {"bar": "missed, with an error in a change of 23%, against a bar of 15% and 40% for predicting no change", "least_change_taken_as_resolved": "27%"}, "mean bond length": {"bar": "missed, with an error in a change of 2.7% among films, against a bar of 2% and 22% for predicting no change", "least_change_taken_as_resolved": "4%"}, "mean coordination number": {"bar": "missed, with an error in a change of 13% (15% among films), against a bar of 10% and 69% for predicting no change", "least_change_taken_as_resolved": "17%"}}, "failed": {"refractive index": "an error in a change of 76%, against a bar of 3.5% and 18% for predicting no change"}}, "doubts": ["Its gap in r²SCAN is under 0.25 eV on the spectrum's finer mesh, and defect levels often inflate such a cell's ε∞, which here is 9.6."], "atoms_in_the_cell": {"H": 18, "N": 18, "O": 5, "Si": 73}, "density_g_per_cm3": 2.135, "youngs_modulus_gpa": 97.185, "mean_coordination": 3.646, "mean_bond_length_angstrom": 2.131, "formation_energy_ev_per_atom": -0.249, "pressure_gpa": -2.017, "static_dielectric_constant": 12.203, "refractive_index": 3.195, "bulk_modulus_gpa": 57.328, "shear_modulus_gpa": 39.913, "electronic_dielectric_constant": 9.558, "hse06_gap_between_levels_at_gamma_ev": 0.483, "failures": [], "structure_from_the_learned_potential": {"cubic_cell_side_angstrom": 12.314, "positions_angstrom": {"H": [[2.713, 0.438, 2.963], [5.742, 10.235, 1.166], [8.556, 9.545, 7.708], [10.669, 3.086, 7.39], [4.373, 1.31, 8.732], [11.37, 3.564, 1.167], [1.994, 5.593, 3.033], [0.578, 1.909, 7.704], [2.11, 2.878, 5.175], [3.79, 6.394, 3.229], [5.951, 3.684, 10.86], [4.92, 4.584, 0.931], [5.238, 1.137, 2.211], [3.26, 10.145, 1.434], [0.243, 2.282, 11.759], [2.406, 9.841, 3.437], [5.024, 7.372, 8.805], [5.091, 4.224, 3.076]], "N": [[5.459, 7.075, 11.378], [8.822, 1.188, 2.025], [9.837, 2.58, 7.681], [7.124, 10.906, 11.319], [7.692, 8.202, 0.076], [8.409, 3.451, 10.114], [7.23, 11.529, 8.674], [9.688, 5.191, 8.121], [9.494, 9.384, 11.214], [5.898, 7.013, 1.944], [3.263, 5.041, 11.344], [6.884, 5.718, 9.423], [7.253, 3.673, 7.58], [7.042, 8.711, 9.654], [3.326, 7.28, 0.791], [7.369, 5.34, 12.282], [6.11, 9.588, 7.044], [11.37, 3.014, 2.02]], "O": [[3.387, 2.813, 6.953], [4.725, 4.63, 8.178], [2.214, 5.183, 7.506], [6.225, 6.178, 6.721], [4.137, 5.05, 5.65]], "Si": [[1.899, 0.92, 1.805], [4.887, 0.387, 11.509], [1.651, 4.688, 10.684], [4.37, 9.833, 7.2], [8.723, 2.309, 0.753], [2.312, 7.736, 10.055], [1.69, 7.845, 0.486], [1.039, 8.006, 5.883], [1.468, 2.317, 10.896], [3.767, 9.285, 3.699], [9.749, 7.015, 4.7], [12.299, 1.142, 6.552], [9.477, 5.73, 2.612], [3.778, 6.716, 11.505], [7.922, 4.431, 1.374], [1.727, 4.704, 1.871], [5.059, 11.159, 4.398], [1.399, 11.665, 6.205], [8.779, 3.709, 8.403], [4.455, 1.575, 7.264], [0.461, 5.808, 0.135], [3.116, 9.686, 9.16], [6.281, 5.055, 7.928], [7.089, 2.337, 4.494], [11.502, 9.631, 8.119], [10.83, 6.823, 1.05], [6.563, 4.318, 3.312], [7.857, 0.008, 7.179], [10.571, 10.312, 10.242], [11.562, 10.143, 3.068], [6.082, 0.578, 3.315], [4.229, 7.419, 2.241], [0.396, 11.468, 1.334], [12.235, 10.04, 5.456], [6.58, 6.753, 3.594], [9.236, 1.684, 3.73], [6.106, 7.247, 9.777], [7.144, 4.549, 10.723], [0.081, 8.02, 2.327], [9.376, 8.565, 0.466], [11.698, 4.61, 5.056], [6.613, 6.902, 0.349], [6.376, 11.418, 0.501], [7.226, 9.794, 8.32], [10.436, 5.837, 6.642], [3.214, 11.194, 10.928], [0.684, 2.74, 2.592], [1.446, 5.995, 8.751], [6.714, 2.158, 6.779], [6.906, 10.379, 5.664], [3.44, 8.198, 5.78], [7.763, 9.332, 11.085], [10.367, 3.683, 3.309], [5.053, 6.449, 5.54], [10.23, 0.366, 10.015], [0.663, 2.711, 4.926], [12.157, 6.807, 4.307], [11.921, 11.774, 11.426], [1.211, 10.799, 8.335], [2.14, 10.17, 0.44], [8.513, 1.783, 10.807], [3.755, 11.892, 6.185], [3.253, 1.873, 0.082], [1.376, 0.073, 10.071], [7.937, 11.989, 2.147], [11.992, 7.312, 7.786], [10.566, 6.022, 9.368], [3.573, 4.144, 0.518], [3.566, 4.418, 7.05], [9.229, 9.939, 2.505], [8.094, 8.66, 4.249], [10.145, 0.858, 7.668], [6.928, 12.264, 10.228]]}}, "structure_relaxed_by_dft": {"cubic_cell_side_angstrom": 12.314, "positions_angstrom": {"H": [[2.411, 0.551, 3.016], [5.812, 10.307, 1.291], [8.586, 9.513, 7.746], [10.699, 3.129, 7.408], [4.228, 1.417, 8.692], [11.15, 3.944, 1.133], [1.846, 5.367, 3.064], [0.582, 2.046, 7.575], [2.02, 2.717, 4.756], [3.708, 6.364, 3.209], [5.974, 3.578, 10.882], [4.743, 4.555, 1.121], [5.326, 1.227, 2.243], [3.179, 10.151, 1.478], [0.191, 2.272, 11.733], [2.448, 9.865, 3.481], [5.025, 7.357, 8.794], [5.101, 4.244, 3.131]], "N": [[5.461, 7.055, 11.394], [9.04, 1.156, 2.126], [9.877, 2.604, 7.7], [7.129, 10.874, 11.357], [7.711, 8.158, 0.089], [8.468, 3.435, 10.164], [7.291, 11.538, 8.722], [9.639, 5.205, 8.131], [9.493, 9.359, 11.203], [5.897, 6.987, 1.971], [3.23, 5.024, 11.383], [6.846, 5.663, 9.456], [7.244, 3.621, 7.65], [7.038, 8.693, 9.666], [3.341, 7.283, 0.787], [7.347, 5.284, 12.307], [6.133, 9.613, 7.059], [10.947, 3.116, 1.711]], "O": [[3.383, 2.806, 6.733], [4.705, 4.563, 8.105], [2.211, 5.147, 7.4], [6.251, 6.15, 6.745], [4.171, 5.086, 5.581]], "Si": [[1.722, 0.905, 1.731], [4.915, 0.366, 11.551], [1.652, 4.694, 10.625], [4.395, 9.867, 7.227], [9.275, 2.412, 0.999], [2.35, 7.727, 10.005], [1.69, 7.835, 0.542], [1.098, 8.0, 5.917], [1.443, 2.32, 10.894], [3.808, 9.287, 3.71], [9.776, 7.074, 4.731], [0.007, 1.168, 6.49], [9.408, 5.86, 2.634], [3.772, 6.7, 11.501], [7.965, 4.467, 1.433], [1.528, 4.625, 1.815], [5.1, 11.189, 4.383], [1.431, 11.691, 6.203], [8.789, 3.684, 8.443], [4.425, 1.595, 7.216], [0.444, 5.857, 0.073], [3.169, 9.679, 9.17], [6.27, 5.012, 7.947], [7.194, 2.361, 4.536], [11.604, 9.591, 8.101], [10.851, 6.829, 1.07], [6.574, 4.307, 3.361], [7.894, 0.019, 7.215], [10.525, 10.299, 10.192], [11.547, 10.097, 3.084], [6.172, 0.607, 3.318], [4.218, 7.393, 2.252], [0.337, 11.388, 1.271], [12.273, 10.034, 5.504], [6.602, 6.746, 3.617], [9.385, 1.637, 3.914], [6.1, 7.221, 9.786], [7.143, 4.49, 10.75], [0.103, 7.991, 2.376], [9.392, 8.55, 0.466], [11.73, 4.63, 5.022], [6.613, 6.869, 0.368], [6.446, 11.442, 0.545], [7.249, 9.794, 8.345], [10.435, 5.815, 6.642], [3.258, 11.171, 10.948], [0.339, 2.678, 2.359], [1.568, 6.005, 8.688], [6.719, 2.133, 6.802], [6.942, 10.407, 5.678], [3.488, 8.227, 5.817], [7.752, 9.3, 11.106], [10.219, 3.795, 3.394], [5.101, 6.474, 5.554], [10.298, 0.341, 9.971], [0.526, 2.642, 4.717], [12.18, 6.825, 4.361], [11.976, 11.71, 11.338], [1.282, 10.832, 8.343], [2.128, 10.14, 0.412], [8.701, 1.799, 10.931], [3.781, 11.886, 6.163], [3.218, 1.827, 0.099], [1.462, 0.092, 10.074], [8.026, 12.048, 2.136], [12.029, 7.227, 7.819], [10.349, 6.174, 9.367], [3.455, 4.095, 0.557], [3.573, 4.402, 6.938], [9.219, 9.939, 2.493], [8.093, 8.691, 4.263], [10.182, 0.881, 7.637], [7.008, 12.26, 10.302]]}}, "run_times": ["melt and quenches on learned NEPs in LAMMPS, and an anneal on PET-MAD-S 1.6, 6 runs (109 to 114 atoms): 4,905 to 5,211 s each on 4 vCPUs (AMD EPYC).", "r²SCAN+rVV10 relaxation in VASP, 6 runs (109 to 114 atoms): 392 to 1,427 s each on 16 vCPUs (AMD EPYC, Intel Xeon).", "r²SCAN response to a field in VASP, with no result: 109 s on 16 vCPUs (AMD EPYC).", "r²SCAN+rVV10 elastic constants in VASP, 6 runs (109 to 114 atoms): 1,155 to 1,651 s each on 16 vCPUs (AMD EPYC).", "HSE06 levels in VASP, 4 runs (109 to 114 atoms): 143 to 200 s each on 16 vCPUs (AMD EPYC, Intel Xeon).", "r²SCAN optical spectrum in VASP, 4 runs (109 to 114 atoms): 626 to 834 s each on 16 vCPUs (AMD EPYC, Intel Xeon).", "r²SCAN response to a field in VASP, 3 runs (109 to 114 atoms): 1,521 to 2,798 s each on 16 vCPUs (AMD EPYC, Intel Xeon).", "r²SCAN+rVV10 force constants in VASP, 3 runs (109 to 114 atoms): 735 to 1,147 s each on 16 vCPUs (AMD EPYC, Intel Xeon)."]}